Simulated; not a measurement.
{"formula": "Ge2SeS", "space_group": "P2_1/m", "property": "lattice thermal conductivity", "of": {"temperature_K": 600}, "method": {"name": "the phonons' Boltzmann equation with three-phonon, four-phonon and isotope scattering, and wave-like tunnelling between branches, on forces from r²SCAN+rVV10", "program": "The DFT code, phono3py 4.13 and FourPhonon 1.3, with our own scripts for the force constants", "known_error": "In our test of r²SCAN+rVV10 near 300 K on 14 crystals of layers or chains, and none of molecules, it was typically a factor of 1.4 from the measured value, and mostly too high."}, "notes": ["The conductivity is the ordered model's. Scattering by disorder is left out, so the disordered alloy's may be several times lower, above all where it mixes unlike masses.", "The conductivity is a mean over directions, for the perfect lattice as it is at 0 K, whether or not that survives to this temperature.", "The force constants were fitted to the forces in 178 randomly displaced supercells, with Born charges found by perturbation theory with r²SCAN.", "Across weak bonds the value is the least sure: in three layered crystals, other random supercells moved it by 11 to 24%, and the ratio of the best direction to the worst by up to 37%.", "The strongest bonds set the cubic forces' share, which says little of a loosely held atom.", "The carriers' medians are weighted by the heat that each mode carries, and that of the free path needn't be the product of the other two. These medians follow whichever modes still carry the heat, so more scattering can raise them.", "The carriers' speed along a direction is only its part that way, and the figures that name no direction are of the mean.", "Branches are counted from the lowest at each wavevector.", "The phonons' mesh has 1,275 wavevectors, and a listed mode's share of the heat is that of all its equivalent wavevectors together. The modes nearest Γ also stand for the longer waves that the mesh misses, so their shares, and those of the lowest frequencies, depend on the mesh. The four-phonon rates are sampled at random, so the lifetime and share of a mode that is scattered mostly that way can be far off.", "Tunnelling between branches is in the conductivity, and is left out of the shares of the heat and of the medians. Tunnelling isn't calculated again for any figure in grains, with one isotope or without four-phonon scattering.", "The grains' walls are taken to scatter every phonon.", "Wavevectors q are in the reciprocal axes of the conventional cell.", "The remaining notes are on the crystal's structure and ground state.", "The gap in r²SCAN+rVV10 is typically 20 to 30% too narrow, by our tests."], "values": {"conductivity_W_per_m_K": 2.0, "conductivity_by_axis_W_per_m_K": {"a": 1.5, "b": 4.0, "c": 0.65}, "isotopically_pure_conductivity_W_per_m_K": 2.1, "conductivity_in_100_nm_grains_W_per_m_K": 1.7, "lattice_thermal_diffusivity_mm2_per_s": 1.1, "isochoric_heat_capacity_MJ_per_m3_K": 1.83, "heat_carriers": {"median_free_path_nm": 11, "median_speed_km_per_s": 1.8, "median_lifetime_ps": 5.8, "percent_of_heat_capacity_that_carries_half_the_heat": 2.5}, "heat_carriers_along_the_best_direction": {"median_speed_km_per_s": 1.7, "median_lifetime_ps": 4.9, "percent_of_heat_capacity_that_carries_half_the_heat": 2.4}, "heat_carriers_along_the_worst_direction": {"median_speed_km_per_s": 1.3, "median_lifetime_ps": 16, "percent_of_heat_capacity_that_carries_half_the_heat": 0.16}, "frequency_below_which_heat_is_carried_cm-1": {"50%": 52, "90%": 111}, "percent_of_heat_by_frequency_cm-1": {"0 to 20": 13, "20 to 40": 23, "40 to 60": 23, "60 to 80": 16, "80 to 100": 10, "100 to 120": 6, "120 to 140": 2, "140 to 160": 0, "160 to 180": 0, "180 to 200": 1, "over 200": 4}, "percent_of_heat_by_branch": {"1": 18, "2": 16, "3": 17, "4": 6, "5": 15, "6": 8, "7 to 24": 20}, "modes_that_carry_the_most_heat": [{"branch": 3, "at": "q = (1/15, 0, 0)", "equivalent_wavevectors": 2, "frequency_cm-1": 14, "speed_km_per_s": 2.9, "lifetime_ps": 67, "percent_of_heat": 1.8}, {"branch": 3, "at": "q = (0, 1/17, 0)", "equivalent_wavevectors": 2, "frequency_cm-1": 23, "speed_km_per_s": 4.3, "lifetime_ps": 26, "percent_of_heat": 1.7}, {"branch": 3, "at": "q = (0, 1/17, 1/5)", "equivalent_wavevectors": 4, "frequency_cm-1": 29, "speed_km_per_s": 3.6, "lifetime_ps": 18, "percent_of_heat": 1.6}, {"branch": 3, "at": "q = (1/15, 1/17, 0)", "equivalent_wavevectors": 4, "frequency_cm-1": 31, "speed_km_per_s": 4.2, "lifetime_ps": 12, "percent_of_heat": 1.3}, {"branch": 3, "at": "q = (0, 0, 1/5)", "equivalent_wavevectors": 2, "frequency_cm-1": 19, "speed_km_per_s": 2.9, "lifetime_ps": 30, "percent_of_heat": 1.1}, {"branch": 3, "at": "q = (1/15, 1/17, −1/5)", "equivalent_wavevectors": 4, "frequency_cm-1": 34, "speed_km_per_s": 3.6, "lifetime_ps": 12, "percent_of_heat": 0.9}, {"branch": 3, "at": "q = (1/15, 1/17, 1/5)", "equivalent_wavevectors": 4, "frequency_cm-1": 35, "speed_km_per_s": 3.7, "lifetime_ps": 9.5, "percent_of_heat": 0.8}, {"branch": 2, "at": "q = (0, 1/17, 1/5)", "equivalent_wavevectors": 4, "frequency_cm-1": 18, "speed_km_per_s": 2.3, "lifetime_ps": 21, "percent_of_heat": 0.8}], "heat_capacity_weighted_anharmonic_linewidth_percent_of_frequency": 3.1, "cubic_forces_at_classical_thermal_displacements_percent_of_harmonic": 27, "four_phonon_percent_of_heat_carrying_phonons_scattering": 17, "tunnelling_percent_of_conductivity": 7}, "structure": {"cell": {"a": 4.499, "b": 3.708, "c": 10.725, "beta": 90.54}, "sites": [["Ge", "2e", 0.1103, 0.25, 0.3669], ["Ge", "2e", 0.3631, 0.25, 0.8847], ["Se", "2e", 0.5082, 0.25, 0.6536], ["S", "2e", 0.9856, 0.25, 0.1462]], "relaxed_in": "r²SCAN+rVV10", "starting_structure": "an ordered model of a disordered alloy, made by putting other elements into a structure from the Materials Project or the Crystallography Open Database and relaxing it with the learned potential PET-OMat"}, "ground_state": {"method": "r²SCAN+rVV10", "program": "dft", "energy_above_hull_meV_per_atom": 30, "magnetic_order": "none"}, "notes_on_the_results": {"notes": ["The conductivity would be 23% higher without four-phonon scattering, and 5% lower in the relaxation-time approximation.", "Our own correction for the longest sound waves, which phono3py's mesh samples poorly, gives 7% of the conductivity.", "A separate calculation of its harmonic spectrum, by frozen waves, found no imaginary mode at its own wavevectors."]}, "run_times": {"this_property": ["Drawing of randomly displaced supercells: 1 s on 4 vCPUs (Intel Xeon).", "r²SCAN+rVV10 single point, 144 runs: from 7 s (32 atoms, 2×2×2 k-mesh) to 20 s (40 atoms, 10 k-points) on 16 vCPUs, summing to 28 min.", "r²SCAN+rVV10 single point, 38 runs (24 atoms, 12 k-points): 16 to 27 s each on 4 vCPUs, summing to 12 min.", "r²SCAN DFPT permittivity and Born charges with their ground state (8 atoms, 120 k-points, 360-point k-mesh for the density and further k-points of its own for the field's response): 80 s on 16 vCPUs (AMD EPYC).", "phono3py and FourPhonon, phonon Boltzmann transport with three-phonon scattering and randomly sampled four-phonon processes, after a fit of force constants to given forces (8 atoms, 1,275 three-phonon q-points): 5.6 min on 16 vCPUs (AMD EPYC).", "Together these used 10 vCPU-hours."]}}